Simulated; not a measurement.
{"formula": "SrMg2N2", "space_group": "P-3m1", "property": "electronic permittivity and Born charges", "method": {"name": "HSE06 perturbation theory, with the ions held, on the structure from r²SCAN", "program": "dft", "known_error": "In our tests of HSE06 on 19 crystals without moments, the electronic permittivity was typically 2% from the measured one, and at worst 35% too low."}, "notes": ["The indices and the reflectance, at normal incidence, hold well below the gap and above the vibrations, and the polarisability is by Clausius and Mossotti's relation. A single permittivity is a mean over directions, and the single index and the reflectance follow from the mean electronic permittivity. The principal indices are listed lowest first, and the birefringence is their spread.", "Tensors have x along a and y in the plane of a and b, and a Born tensor is that of the atom at its site's listed position, with a row for each direction of the field.", "The structure's stability wasn't tested in HSE06.", "The remaining notes are on the crystal's structure and ground state.", "The gap in r²SCAN is typically 20 to 30% too narrow, by our tests."], "structure": {"cell": {"a": 3.612, "c": 6.346}, "sites": [["Sr", "1a", 0, 0, 0], ["Mg", "2d", "1/3", "2/3", 0.3694], ["N", "2d", "1/3", "2/3", 0.7195]], "relaxed_in": "r²SCAN", "starting_structure": "a calculated one from the Materials Project"}, "values": {"electronic_permittivity": 5.11, "refractive_index": 2.26, "principal_refractive_indices": [2.234, 2.234, 2.313], "birefringence": 0.079, "reflectance_below_the_gap": 0.15, "electronic_polarisability_Å3_per_formula_unit": 9.89, "electronic_permittivity_tensor": [[4.99, 0, 0], [0, 4.99, 0], [0, 0, 5.35]], "born_charges_e": [{"site": "Sr", "mean": 2.36, "tensor": [[2.27, 0, 0], [0, 2.27, 0], [0, 0, 2.56]]}, {"site": "Mg", "mean": 1.71, "tensor": [[1.69, 0, 0], [0, 1.69, 0], [0, 0, 1.74]]}, {"site": "N", "mean": -2.89, "tensor": [[-2.83, 0, 0], [0, -2.83, 0], [0, 0, -3.02]]}]}, "ground_state": {"method": "r²SCAN", "program": "dft", "energy_above_hull_meV_per_atom": 0, "magnetic_order": "none"}, "run_times": {"this_property": ["HSE06 single point (5 atoms, 75 k-points): 5 s on 16 vCPUs (AMD EPYC).", "HSE06 DFPT permittivity and Born charges with their ground state (5 atoms, 75 k-points, 600-point k-mesh for the field's response in a reduced basis, 32-point k-mesh for the exact exchange in that response): 3.1 min on 16 vCPUs (AMD EPYC).", "Together these used 51 vCPU-minutes."]}}